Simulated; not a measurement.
{"formula": "BeS", "space_group": "R3m", "property": "electronic permittivity and Born charges", "method": {"name": "HSE06 perturbation theory, with the ions held, on the structure from r²SCAN", "program": "dft", "known_error": "In our tests of HSE06 on 19 crystals without moments, the electronic permittivity was typically 2% from the measured one, and at worst 35% too low."}, "notes": ["The indices and the reflectance, at normal incidence, hold well below the gap and above the vibrations, and the polarisability is by Clausius and Mossotti's relation. A single permittivity is a mean over directions, and the single index and the reflectance follow from the mean electronic permittivity. The principal indices are listed lowest first, and the birefringence is their spread.", "Tensors have x along a and y in the plane of a and b, and a Born tensor is that of the atom at its site's listed position, with a row for each direction of the field. An element's sites are numbered in the structure's order.", "The structure's stability wasn't tested in HSE06.", "The remaining notes are on the crystal's structure and ground state.", "The gap in r²SCAN is typically 20 to 30% too narrow, by our tests."], "values": {"electronic_permittivity": 4.9, "refractive_index": 2.21, "principal_refractive_indices": [2.213, 2.213, 2.218], "birefringence": 0.004, "reflectance_below_the_gap": 0.143, "electronic_polarisability_Å3_per_formula_unit": 3.9, "electronic_permittivity_tensor": [[4.9, 0, 0], [0, 4.9, 0], [0, 0, 4.92]], "born_charges_e": [{"site": "Be1", "mean": 1.66}, {"site": "Be2", "mean": 1.64, "tensor": [[1.63, 0, 0], [0, 1.63, 0], [0, 0, 1.68]]}, {"site": "Be3", "mean": 1.64, "tensor": [[1.63, 0, 0], [0, 1.63, 0], [0, 0, 1.68]]}, {"site": "Be4", "mean": 1.66}, {"site": "Be5", "mean": 1.66}, {"site": "Be6", "mean": 1.66}, {"site": "Be7", "mean": 1.66}, {"site": "Be8", "mean": 1.66}, {"site": "Be9", "mean": 1.65}, {"site": "Be10", "mean": 1.66}, {"site": "Be11", "mean": 1.66}, {"site": "Be12", "mean": 1.66}, {"site": "Be13", "mean": 1.66}, {"site": "Be14", "mean": 1.66}, {"site": "Be15", "mean": 1.65}, {"site": "Be16", "mean": 1.66}, {"site": "Be17", "mean": 1.66}, {"site": "Be18", "mean": 1.66}, {"site": "Be19", "mean": 1.66}, {"site": "Be20", "mean": 1.66}, {"site": "S1", "mean": -1.65, "tensor": [[-1.65, 0, 0], [0, -1.65, 0], [0, 0, -1.66]]}, {"site": "S2", "mean": -1.64, "tensor": [[-1.64, 0, 0], [0, -1.64, 0], [0, 0, -1.65]]}, {"site": "S3", "mean": -1.65}, {"site": "S4", "mean": -1.66}, {"site": "S5", "mean": -1.66}, {"site": "S6", "mean": -1.66}, {"site": "S7", "mean": -1.66}, {"site": "S8", "mean": -1.66}, {"site": "S9", "mean": -1.65, "tensor": [[-1.63, 0, 0], [0, -1.63, 0], [0, 0, -1.68]]}, {"site": "S10", "mean": -1.66}, {"site": "S11", "mean": -1.66}, {"site": "S12", "mean": -1.66}, {"site": "S13", "mean": -1.66}, {"site": "S14", "mean": -1.66}, {"site": "S15", "mean": -1.65, "tensor": [[-1.63, 0, 0], [0, -1.63, 0], [0, 0, -1.68]]}, {"site": "S16", "mean": -1.66}, {"site": "S17", "mean": -1.66}, {"site": "S18", "mean": -1.66}, {"site": "S19", "mean": -1.66}, {"site": "S20", "mean": -1.66}]}, "structure": {"cell": {"a": 3.442, "c": 168.762}, "sites": [["Be", "3a", 0, 0, 0], ["Be", "3a", 0, 0, 0.0334], ["Be", "3a", 0, 0, 0.0668], ["Be", "3a", 0, 0, 0.1168], ["Be", "3a", 0, 0, 0.1668], ["Be", "3a", 0, 0, 0.2167], ["Be", "3a", 0, 0, 0.2667], ["Be", "3a", 0, 0, 0.3167], ["Be", "3a", 0, 0, 0.3834], ["Be", "3a", 0, 0, 0.4335], ["Be", "3a", 0, 0, 0.4834], ["Be", "3a", 0, 0, 0.5334], ["Be", "3a", 0, 0, 0.5834], ["Be", "3a", 0, 0, 0.6334], ["Be", "3a", 0, 0, 0.6834], ["Be", "3a", 0, 0, 0.7501], ["Be", "3a", 0, 0, 0.8001], ["Be", "3a", 0, 0, 0.8501], ["Be", "3a", 0, 0, 0.9001], ["Be", "3a", 0, 0, 0.95], ["S", "3a", 0, 0, 0.0125], ["S", "3a", 0, 0, 0.0459], ["S", "3a", 0, 0, 0.0793], ["S", "3a", 0, 0, 0.1293], ["S", "3a", 0, 0, 0.1793], ["S", "3a", 0, 0, 0.2292], ["S", "3a", 0, 0, 0.2792], ["S", "3a", 0, 0, 0.3292], ["S", "3a", 0, 0, 0.396], ["S", "3a", 0, 0, 0.446], ["S", "3a", 0, 0, 0.4959], ["S", "3a", 0, 0, 0.5459], ["S", "3a", 0, 0, 0.5959], ["S", "3a", 0, 0, 0.6458], ["S", "3a", 0, 0, 0.6959], ["S", "3a", 0, 0, 0.7626], ["S", "3a", 0, 0, 0.8126], ["S", "3a", 0, 0, 0.8626], ["S", "3a", 0, 0, 0.9125], ["S", "3a", 0, 0, 0.9625]], "relaxed_in": "r²SCAN", "starting_structure": "a guess, made by putting other elements into another crystal's structure, and relaxing or resizing it with learned potentials"}, "ground_state": {"method": "r²SCAN", "program": "dft", "energy_above_hull_meV_per_atom": 0, "magnetic_order": "none"}, "run_times": {"this_property": ["HSE06 single point (40 atoms, 25 k-points): 44 s on 16 vCPUs (AMD EPYC).", "HSE06 DFPT permittivity and Born charges with their ground state (40 atoms, 25 k-points, further k-points of its own for the field's response): 8.3 min on 32 vCPUs (Intel Xeon).", "Together these used 4.6 vCPU-hours."]}}